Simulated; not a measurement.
{"formula": "MgMn2AlGe2", "space_group": "P4mm", "property": "relaxed structure and formation energy", "method": {"name": "r²SCAN", "program": "dft", "known_error": "On magnetic metals in our tests, it missed measured formation enthalpies by 0.08 eV per atom and volumes by 2% on average. Its competing phases and elements may have used any of our builds. Put on one zero, their energies agreed within 0.13 meV per atom in nine of ten, but about one magnetic run in fifty ended in another state."}, "notes": ["A learned potential took the relaxation's first steps, and DFT finished it. No distortion of lower symmetry was looked for, except any that an order of spins or orbitals brings, so the crystal may be unstable against one.", "The hull is built from a list of measured and predicted phases of these elements, in the same method. Most of those were relaxed by a learned potential and then loosely by DFT, which in a few left the potential's cell as it was.", "In our tests the cohesive energies of 22 transition metals missed by 0.4 eV per atom on average, and a compound carries its elements' errors in proportion.", "The states at the Fermi level are averaged over about 0.1 eV.", "A label such as Ge1 counts that element's sites, in the structure's order.", "Our list of phases has no other structure of this formula, so none was compared.", "r²SCAN can give a metal moments that are too large, or that the real one lacks, and can choose the wrong order.", "r²SCAN's large moments on Mn made several metals' volumes over 5% too large in our tests."], "structure": {"cell": {"a": 3.994, "c": 6.269}, "sites": [["Mg", "1a", 0, 0, 0], ["Mn", "2c", 0.5, 0, 0.3301], ["Al", "1b", 0.5, 0.5, 0.6461], ["Ge", "1a", 0, 0, 0.5843], ["Ge", "1b", 0.5, 0.5, 0.0661]], "relaxed_in": "r²SCAN", "before_relaxation": {"source": "a calculated one from the Open Quantum Materials Database", "space_group": "P4mm", "cell": {"a": 3.868, "c": 6.206}, "sites": [["Mg", "1a", 0, 0, 0], ["Mn", "2c", 0.5, 0, 0.3241], ["Al", "1b", 0.5, 0.5, 0.6292], ["Ge", "1a", 0, 0, 0.5805], ["Ge", "1b", 0.5, 0.5, 0.0626]]}}, "values": {"formation_energy_eV_per_atom": -0.2, "energy_above_hull_meV_per_atom": 59, "cohesive_energy_eV_per_atom": 3.45, "band_gap_eV": 0.0, "states_at_fermi_level_per_eV_per_atom": 0.36, "unenhanced_sommerfeld_coefficient_mJ_per_K2_per_mol_of_atoms": 0.85, "density_g_per_cm3": 5.09, "volume_Å3_per_atom": 16.67, "magnetic_order": "antiferromagnetic", "kind_of_order_is_decided_in_this_method": true, "net_moment_μB_per_formula_unit": 0.0, "dimensions_of_bonding": 3, "is_polar": true, "nearest_neighbours_Å": {"Mn–Ge": 2.56, "Mg–Ge": 2.61, "Al–Ge": 2.63}, "neighbours": {"Mg": "5 Ge (1 at 2.61 and 4 at 2.85 Å) and 4 Mn at 2.88 Å", "Mn": "4 Ge (2 at 2.56 and 2 at 2.59 Å), 2 Al at 2.81 Å, 4 Mn at 2.82 Å and 2 Mg at 2.88 Å", "Al": "5 Ge (1 at 2.63 and 4 at 2.85 Å) and 4 Mn at 2.81 Å", "Ge1": "4 Mn at 2.56 Å, 1 Mg at 2.61 Å and 4 Al at 2.85 Å", "Ge2": "4 Mn at 2.59 Å, 1 Al at 2.63 Å and 4 Mg at 2.85 Å"}, "shortest_distances_of_other_pairs_Å": {"Mg–Al": 3.59, "Mg–Mg": 3.99, "Al–Al": 3.99, "Ge–Ge": 3.99}, "lowest_mixture_of_other_formulas": [{"formula": "MgMnGe", "space_group": "P4/nmm", "share_of_atoms": 0.5, "formation_energy_eV_per_atom": -0.302, "structure_is_from": "the Materials Project"}, {"formula": "MnAl", "space_group": "P4/mmm", "share_of_atoms": 0.333, "formation_energy_eV_per_atom": -0.324, "structure_is_from": "the Materials Project"}, {"formula": "Ge", "share_of_atoms": 0.167}], "energy_above_that_mixture_meV_per_atom": 59}, "notes_on_the_results": {"notes": ["The formation energy is relative to hcp Mg, antiferromagnetic δ-Mn (lower in r²SCAN than its usual form), fcc Al and diamond Ge."]}, "run_times": {"relaxation_and_ground_state": ["The learned potential PET-OMat, first guess at the structure, which DFT may not use (6 atoms): 9 s on 4 vCPUs (AMD EPYC).", "r²SCAN single point, 8 runs (spin-polarised): from 10 s (6 atoms, 100 k-points) to 28 s (6 atoms, 864 k-points) on 4 vCPUs (AMD EPYC), summing to 2.3 min.", "r²SCAN single point, 5 runs (spin-polarised): from 8 s (12 atoms, 245 k-points, light settings) to 14 s (24 atoms, 5×5×5 k-mesh, light settings) on 16 vCPUs (AMD EPYC), summing to 55 s.", "r²SCAN relaxation, 4 runs (spin-polarised): from 11 s (6 atoms, 864 k-points, 6 steps) to 29 s (24 atoms, 5×5×5 k-mesh, 7 steps) on 16 vCPUs (AMD EPYC), summing to 74 s.", "r²SCAN single point with band energies (6 atoms, 968 k-points, bands at 360 k-points, spin-polarised): 19 s on 16 vCPUs (AMD EPYC).", "Together these used 49 vCPU-minutes."]}}